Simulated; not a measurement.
{"formula": "LiAm3TaO6", "space_group": "R-3c", "property": "magnetic ground state among collinear orders", "method": {"name": "r²SCAN", "program": "dft", "known_error": "On compounds of Ce, Yb and the actinides in our tests, it told rightly whether a magnet has a net moment or is an antiferromagnet in 29 of 41, and gave moments to 30 of 43 that have no magnetic order."}, "notes": ["The moments are spins alone, and a site's is that within a sphere whose radius is about 0.4 of its atom's shortest bond.", "The values with spin–orbit coupling rest on a further run, with no atom moved and the spins started along c. All the others leave it out.", "Nearly all the compounds of Am from which the hull is built are copies of like elements' compounds, so a missing competing phase is likelier than usual.", "A partly filled 5f shell has several states in r²SCAN, and a calculation can end in one that is up to 0.1 eV per atom above the lowest, with another gap and another ranking of the magnetic orders. In our tests against measurement, r²SCAN bound trivalent americium too weakly, by about 0.8 eV for each Am atom, and tetravalent by 0.4. So it can make americium divalent where it really isn't.", "The moments on americium are the spins alone, without the orbital moment. In trivalent americium, the usual kind, the orbital moment cancels the spin, so americium may really have no moment.", "r²SCAN puts the filled 5f levels of americium too high and the empty ones too low, so the real gap may be much wider than r²SCAN's, as it was by 1.5 to 2 eV in our tests of three dioxides.", "The ground state's two gaps alone don't show whether spin–orbit coupling has inverted the bands.", "With spin–orbit coupling a gap in r²SCAN is usually too narrow, unless the bands are inverted, so it needn't be nearer the real one than the gap without."], "caution": "Some of these results are doubtful; see the notes after them.", "values": {"magnetic_order": "antiferromagnetic", "kind_of_order_is_decided_in_this_method": true, "net_moment_μB_per_formula_unit": 0.0, "site_moments_μB": {"Am": [5.96, -5.96]}, "with_spin_orbit": {"sizes_of_spin_moments_μB": {"Am": 5.75}}, "without_it_on_the_same_k_points": {"sizes_of_spin_moments_μB": {"Am": 5.96}}, "list_of_orders": [{"order": "the ground state's order (spins opposed in 1/3 of the Am–Am pairs at 3.67 Å, 2/3 at 3.73 Å, all at 3.88 Å and 2/3 at 5.49 Å)", "energy_meV_per_magnetic_atom": -10.8}, {"order": "spins opposed in all of the Am–Am pairs at 3.67 Å, none at 3.73 Å, all at 3.88 Å and none at 5.49 Å", "energy_meV_per_magnetic_atom": -10.6}, {"order": "spins opposed in 1/3 of the Am–Am pairs at 3.67 Å, none at 3.73 Å, 1/3 at 3.88 Å and 2/3 at 5.49 Å", "energy_meV_per_magnetic_atom": -10.2}, {"order": "spins opposed in 1/3 of the Am–Am pairs at 3.67 Å, 2/3 at 3.73 Å, 2/3 at 3.88 Å and 2/3 at 5.49 Å", "energy_meV_per_magnetic_atom": -5.6}, {"order": "parallel spins", "energy_meV_per_magnetic_atom": 0}]}, "structure": {"cell": {"a": 9.666, "c": 11.196}, "sites": [["Li", "6a", 0, 0, 0.25], ["Am", "18e", 0.3512, 0, 0.25], ["Ta", "6b", 0, 0, 0], ["O", "36f", 0.021, 0.177, 0.3933]], "relaxed_in": "r²SCAN", "starting_structure": "a guess, made by putting other elements into another crystal's structure, with its cell estimated from like compounds, by learned potentials and a fit to DFT's volumes"}, "ground_state": {"method": "r²SCAN", "program": "dft", "energy_above_hull_meV_per_atom": 20}, "notes_on_the_results": {"notes": ["By their coarse meshes of k-points, the list's energies can be several meV off.", "Spins are opposed in 1/3 of the Am–Am pairs at 3.65 Å and in 2/3 at 3.74 Å. The spins form (101) layers 1.0 to 1.4 Å apart, three up and three down. The pairs that O bridges at over 140° are Am–O–Am at 5.44 Å (169°), 2/3 opposed.", "This is the lowest state found from 12 collinear starts. The list's distances and energies, per Am, are from rougher runs with fewer k-points, on the structure relaxed from parallel spins. With the two compared states relaxed and with the full k-points, this state lies 14.8 meV per Am below parallel spins. The list leaves out further states, from −5.5 up.", "In its magnetic order, a distortion strains the crystal by up to 0.4% and shifts atoms by up to 0.03 Å, which is averaged out in the structure that is given. Before that averaging, 2/3 of Am has 8 O at 2.40 to 2.85 Å and 1/3 has 8 O (2 at 2.40, 4 at 2.63 and 2 at 2.83 Å)."]}}